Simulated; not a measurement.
{"formula": "K2RuBr4Cl2", "space_group": "C2/m", "property": "refractive index and optical absorption", "method": {"name": "r²SCAN+rVV10 by independent particles, moved to HSE06's gap, without excitons, local fields, phonons or spin–orbit coupling", "program": "dft", "known_error": "We have no test on magnets, and in our tests on 54 other crystals with direct gaps over 1.2 eV, it missed the refractive index measured below the gap by 3% on average."}, "notes": ["The onsets share the error of HSE06's gap. In our one test on a magnet of a 4d or 5d metal HSE06's gap was about 2 eV wider than the measured one, and in 44 magnetic insulators of 3d metals it missed by 0.7 eV on average.", "The remaining notes are on the crystal's structure and ground state.", "Without a U, the gap in r²SCAN+rVV10 of a compound with moments on an open d shell can be several times too narrow.", "r²SCAN+rVV10 can choose the wrong magnetic order, or give one to a crystal that really has none."], "caution": "Some of these results are doubtful; see the notes after them.", "values": {"refractive_index_at_long_wavelengths": 2.08, "electronic_permittivity": 4.35, "refractive_index_at_589_nm": 2.28, "refractive_index_at_589_nm_by_polarisation": {"at 16° from c": 2.22, "along b": 2.26, "at 23° from a": 2.36}, "birefringence_at_long_wavelengths": 0.037, "birefringence_at_589_nm": 0.138, "abbe_number": null, "onset_of_direct_absorption_at_1_per_μm_eV": 2.56, "onset_above_band_gap_eV": 0.82, "onset_of_direct_absorption_at_10_per_μm_eV": 2.81, "direct_absorption_at_589_nm_per_μm": 0.3, "efficiency_of_an_ideal_solar_cell_0.5_μm_thick_by_direct_absorption_percent": 10.7}, "structure": {"cell": {"a": 11.782, "b": 7.32, "c": 7.449, "beta": 128.46}, "sites": [["K", "4i", 0.249, 0, 0.7232], ["Ru", "2a", 0, 0, 0], ["Br", "8j", 0.0272, 0.241, 0.79], ["Cl", "4i", 0.2466, 0, 0.2874]], "relaxed_in": "r²SCAN+rVV10", "starting_structure": "a calculated one from the Alexandria database"}, "ground_state": {"method": "r²SCAN+rVV10", "program": "dft", "energy_above_hull_meV_per_atom": 0, "magnetic_order": "antiferromagnetic"}, "notes_on_the_results": {"notes": ["Every transition is moved up by 1.33 eV, which makes the least direct gap 1.80 eV, as in HSE06. The band gap in HSE06 is 1.74 eV, and without phonons nothing is absorbed between the two.", "The transition across r²SCAN+rVV10's least direct gap is forbidden or nearly so: its Kane energy 2|p|²/m is under 0.01 eV. The first transition at that point whose mean Kane energy is 1 eV or more lies 2.99 eV higher.", "Direct absorption that is under 1 per μm, but can still matter in a thick piece, begins at the least direct gap of 1.80 eV.", "Some polarisation reaches 1 per μm at 1.89 eV, but from 2.07 to 2.52 eV none does, and only at 2.76 eV do they all. The first polarisation lies along c and the last at 10° from c, 10° apart. In between, the strongest absorption falls back to 0.10 per μm, at 2.30 eV.", "Up to 9 eV, the mean ε₂, smoothed by 0.1 eV, has peaks of 5.7 at 2.9 eV, 4.8 at 5.0 eV and 2.7 at 6.9 eV.", "Light of 589 nm lies above the direct gap, so the index there is the real part of a complex one, which we haven't tested and which can change fast with the wavelength. The mean index rises by 0.3110 from 656 to 486 nm, for an Abbe number of 4.1, which doesn't count, since the crystal absorbs at or near those wavelengths.", "Sunlight (AM1.5G) offers 21.4 mA/cm² above the band gap of 1.74 eV, of which a film 500 nm thick on a mirror, with no reflection at its front, absorbs 8.2 by direct transitions. With only the radiative loss of a perfect absorber with that gap, a film's efficiency would be 10.7%. That is as uncertain as the absorption near the edge.", "The shift exceeds the gap that it corrects, so the strength of the absorption near the edge is uncertain. Where that absorption is strong, the index is uncertain too, even at long wavelengths. In a magnet one shift for all transitions is crude, and those within an ion's own shell, which colour many such crystals, are missing.", "A weaker band lies below the main absorption, and the onset at 1 per μm may be either's.", "The remaining notes are on the crystal's structure and ground state.", "The ground state leaves out spin–orbit coupling, which is strong on Ru, and can change or remove the moments, and with them the order and any gap."]}, "run_times": {"this_property": ["HSE06 single point with band energies (18 atoms, 3×3×3 k-mesh, bands at 8 k-points, spin-polarised): 1.7 min on 32 vCPUs (Intel Xeon).", "r²SCAN+rVV10 single point with independent-particle optics (18 atoms, 72 k-points, 176 bands, k·p interpolation between the k-points, spin-polarised): 53 s on 16 vCPUs (AMD EPYC).", "r²SCAN+rVV10 single point with independent-particle optics (18 atoms, 72 k-points, 1 k-point for the optics, 34 empty bands, spin-polarised): 65 s on 16 vCPUs (Intel Xeon).", "Together these used 85 vCPU-minutes."]}}